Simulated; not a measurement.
{"formula": "Sr5Zn2Bi5", "space_group": "C2/m", "property": "Bader charges", "method": {"name": "r²SCAN+rVV10, with Bader's analysis of the density", "program": "our DFT code", "known_error": "In our tests on over 100 crystals, our DFT code's and VASP's mean charges of an element differed by 0.01 e in the median, and by about 0.3 e at most, in perchlorates, where our DFT code's match a calculation with all the electrons."}, "notes": ["Sites are numbered by element in the order of the structure's list, and are given only where an element's atoms differ by 0.05 e or more.", "A Bader charge is not an oxidation state: in a salt it's usually smaller, and in an alloy it also counts how the atoms share the space.", "Our own script averages the atoms' charges, and gives any maximum of the density on a bond between two like atoms of a non-metal or metalloid to those atoms.", "Electrons between the atoms, as in an electride, count as an atom's unless the density has a maximum there.", "The values leave out spin–orbit coupling."], "structure": {"cell": {"a": 16.94, "b": 4.6, "c": 13.025, "beta": 129.13}, "sites": [["Sr", "2a", 0, 0, 0], ["Sr", "4i", 0.3121, 0, 0.4076], ["Sr", "4i", 0.3772, 0, 0.1808], ["Zn", "4i", 0.3975, 0, 0.7663], ["Bi", "2c", 0, 0, 0.5], ["Bi", "4i", 0.0771, 0, 0.3267], ["Bi", "4i", 0.2993, 0, 0.8685]], "relaxed_in": "r²SCAN+rVV10", "starting_structure": "a calculated one from the Alexandria database"}, "values": {"mean_charges_e": {"Sr": 1.37, "Zn": -0.19, "Bi": -1.29}, "charges_of_unlike_sites_e": {"Bi1": -1.1, "Bi2": -1.15, "Bi3": -1.53}, "mean_basin_volumes_Å3": {"Sr": 21.8, "Zn": 22.9, "Bi": 47.8}}, "ground_state": {"method": "r²SCAN+rVV10", "program": "our DFT code", "energy_above_hull_meV_per_atom": 90, "magnetic_order": "none"}, "run_times": {"this_property": ["Our DFT code, r²SCAN+rVV10 single point with Bader charges (12 atoms, 240 k-points): 20 s on 16 vCPUs (AMD EPYC)."]}}